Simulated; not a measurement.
{"formula": "NbPd6Zn", "space_group": "P4/mmm", "property": "electron–phonon coupling and superconductivity", "method": {"name": "Harmonic phonons and their coupling to the electrons by linear response in r²SCAN, without spin–orbit coupling, and then the isotropic Eliashberg equations, with an assumed μ* of 0.13, the conventional value (arXiv:cond-mat/9604124), which we take at the phonons' root mean square energy", "program": "dft", "known_error": "In our tests on 39 superconductors it gave 0.3 to 5.5 times the measured transition temperature, and typically 1.3 times, on 20 its λ was typically 1.5 times the value inferred from experiment, and a few metals that hardly superconduct, or don't, got transitions of up to 12 K."}, "notes": ["The mesh of phonons stands for a supercell 11 Å wide. The electrons' smearing of 0.4 eV, with which the phonons were calculated, can hide a weak charge-density wave. For the sums over the Fermi surface, the phonons and their coupling were interpolated onto a much denser mesh.", "With an eighth of the points on the mesh for the Fermi surface, λ comes out within 1%. The full mesh's density of states is within 3% of the converged one. The phonons' own mesh wasn't refined. At q = (0, 0, 0.5), q = (0.5, 0, 0.5) and q = (0.5, 0.5, 0.5) in the reciprocal axes of the cell that is given, where a distortion would double the primitive cell, the phonons are merely interpolated, so an instability there could be missed.", "A transition temperature of zero means that none was found down to 0.1 K."], "values": {"electron_phonon_coupling_lambda": 0.2, "lambda_by_the_element_that_moves": {"Nb": 0.02, "Pd": 0.15, "Zn": 0.02}, "three_lowest_branches_share_of_lambda_percent": 35, "most_strongly_coupled_share_of_the_zone_that_gives_half_of_lambda_percent": 35, "superconducting_temperature_K": 0.0, "superconducting_temperature_at_other_mu_star_K": {"0.10": 0, "0.16": 0}, "superconducting_temperature_anisotropic_K": 0.0, "sommerfeld_coefficient_with_phonon_enhancement_mJ_per_K2_per_mol_of_formula_units": 8.7, "states_of_both_spins_at_fermi_level_per_eV_per_atom": 0.39, "plasma_energy_eV": 3.4, "root_mean_square_fermi_speed_1e6_m_per_s": 0.42, "coupling_weighted_logarithmic_mean_phonon_energy_meV": 13, "coupling_weighted_root_mean_square_phonon_energy_meV": 16, "lambda_times_mean_square_phonon_energy_meV2": 48, "phonon_energy_below_which_half_of_lambda_lies_meV": 14, "highest_phonon_energy_meV": 30}, "structure": {"cell": {"a": 3.926, "c": 7.736}, "sites": [["Nb", "1a", 0, 0, 0], ["Pd", "1c", 0.5, 0.5, 0], ["Pd", "1d", 0.5, 0.5, 0.5], ["Pd", "4i", 0, 0.5, 0.2479], ["Zn", "1b", 0, 0, 0.5]], "relaxed_in": "r²SCAN", "starting_structure": "a calculated one from the Alexandria database"}, "ground_state": {"method": "r²SCAN", "program": "dft", "energy_above_hull_meV_per_atom": 0, "magnetic_order": "none"}, "run_times": {"this_property": ["r²SCAN single point, 2 runs (8 atoms): 9 s (64 k-points) and 24 s (810 k-points) on 4 vCPUs (Intel Xeon).", "r²SCAN relaxation (8 atoms, 300 k-points, 4 steps): 23 s on 4 vCPUs (Intel Xeon).", "r²SCAN DFPT electron–phonon coupling with its ground state, Boltzmann resistivity and Eliashberg equations (8 atoms, 216 k-points, 8-point q-mesh, 4,096-point fine k- and q-mesh): 42 min on 60 vCPUs (Intel Xeon).", "Together these used 42 vCPU-hours."]}}